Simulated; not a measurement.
{"formula": "Rb2LiPbF6", "space_group": "R-3m", "property": "orbital make-up of the electronic states", "method": {"name": "r²SCAN, with Löwdin's projections of the states", "program": "our DFT code", "known_error": "In our tests on 61 crystals, our DFT code and VASP agreed within 0.05 eV on a centre and 1 point on a share nine times in ten, but another choice of orbitals often changes a share by 10 to 60% of itself, and typically moves a centre by 0.1 eV, or by 0.3 for an early metal's d and 0.7 for a metal's p."}, "notes": ["Our DFT code projects the states on free atoms' orbitals, made orthogonal by Löwdin's method, and our own script averages over energy, so counts and shares are approximate.", "A shell's centre is the mean energy of the middle 80% of its filled states, over all its element's atoms, and its marks are the means around their 10% and 90% points. Its count includes its share of the bonds, so a formally empty shell has one too.", "What a shell has below the lowest energy that is counted, as in the 2s bands of N, O and F, is left out, so its count can be short.", "Energies are from the valence-band top, and states are counted down to −12 eV, or −17 for Rb 4p and Pb 6s. A shell may have gaps between its marks, so its centre is a mean and needn't be a level. Weight in a distant band can pull a mark far out, and the centre too.", "The shares of the highest filled and the lowest empty state are means over any states that are degenerate with them. Those within 0.3 eV can differ, since a flatter band nearby can outweigh that state.", "The rest of the states lies in shells that aren't named, such as most elements' outer s, or in no orbital, as between the atoms. Most metals' empty p shells aren't projected on, so their neighbours' counts and shares take in part of that weight.", "These states are calculated without spin–orbit coupling, which would split Pb 6p and Rb 4p.", "The remaining notes are on the crystal's structure and ground state.", "The gap of a halide in r²SCAN is typically 25 to 35% too narrow, by our tests."], "values": {"filled_shells": {"Rb 4p": {"electrons_per_atom": 6.0, "centre_eV": -8.99, "lower_mark_eV": -9.2, "upper_mark_eV": -8.8}, "Pb 6s": {"electrons_per_atom": 1.3, "centre_eV": -5.64, "lower_mark_eV": -8.4, "upper_mark_eV": 0.0}, "Pb 6p": {"electrons_per_atom": 0.7, "centre_eV": -4.19, "lower_mark_eV": -5.9, "upper_mark_eV": -2.9}, "F 2p": {"electrons_per_atom": 5.7, "centre_eV": -3.02, "lower_mark_eV": -4.7, "upper_mark_eV": -2.0}}, "shares_within_0.3_eV_of_the_valence_band_top_percent": {"F 2p": 63, "Pb 6s": 32, "the rest": 5}, "shares_within_0.3_eV_of_the_conduction_band_bottom_percent": {"Pb 6s": 44, "F 2p": 43, "the rest": 13}, "shares_of_the_highest_filled_state_percent": {"F 2p": 63, "Pb 6s": 34, "the rest": 3}, "shares_of_the_lowest_empty_state_percent": {"F 2p": 40, "Pb 6s": 40, "the rest": 20}}, "structure": {"cell": {"a": 6.143, "c": 32.474}, "sites": [["Rb", "6c", 0, 0, 0.1188], ["Rb", "6c", 0, 0, 0.2728], ["Li", "6c", 0, 0, 0.3937], ["Pb", "3a", 0, 0, 0], ["Pb", "3b", 0, 0, 0.5], ["F", "18h", 0.1638, 0.8362, 0.6168], ["F", "18h", 0.1607, 0.8393, 0.4638]], "relaxed_in": "r²SCAN", "starting_structure": "a calculated one from the Open Quantum Materials Database"}, "ground_state": {"method": "r²SCAN", "program": "our DFT code", "energy_above_hull_meV_per_atom": 43, "magnetic_order": "none"}, "notes_on_the_results": {"notes": ["The highest energy at which Rb 4p holds most of the states is −8.82 eV, and the next band begins 0.50 eV above that."]}, "run_times": {"this_property": ["Our DFT code, r²SCAN single point with density of states (20 atoms, 5×5×5 k-mesh, 11×11×11 k-mesh for the density of states): 56 s on 16 vCPUs (Intel Xeon)."]}}